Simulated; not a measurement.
{"formula": "SrAcVO4", "space_group": "I4mm", "property": "refractive index and optical absorption", "method": {"name": "r²SCAN+U by independent particles, moved to HSE06's gap, without excitons, local fields, phonons or spin–orbit coupling", "program": "dft", "known_error": "We have no test on magnets, and in our tests on 54 other crystals with direct gaps over 1.2 eV, it missed the refractive index measured below the gap by 3% on average."}, "notes": ["HSE06 can hold up moments and open a false gap in a compound that is really a metal, as many with one d electron or a mixed valence are.", "The onsets share the error of HSE06's gap. In our tests on seven magnetic oxides of Ti or V, HSE06's gap was 0.9 to 2.2 eV wider than the measured one.", "The remaining notes are on the crystal's structure and ground state.", "In our tests on oxides, the gap in r²SCAN with a U missed measured ones by 0.5 eV on average, and was about as often too wide as too narrow.", "r²SCAN+U can choose the wrong magnetic order, or give one to a crystal that really has none."], "caution": "Some of these results are doubtful; see the notes after them.", "structure": {"cell": {"a": 3.9, "c": 12.975}, "sites": [["Sr", "2a", 0, 0, 0], ["Ac", "2a", 0, 0, 0.2863], ["V", "2a", 0, 0, 0.6363], ["O", "2a", 0, 0, 0.4734], ["O", "2a", 0, 0, 0.8072], ["O", "4b", 0, 0.5, 0.1427]], "relaxed_in": "r²SCAN+U (U = 1 eV on V)", "starting_structure": "a calculated one from the Alexandria database"}, "values": {"refractive_index_at_long_wavelengths": 2.05, "electronic_permittivity": 4.22, "refractive_index_at_589_nm": 2.1, "refractive_index_at_589_nm_by_polarisation": {"across c": 2.12, "along c": 2.06}, "birefringence_at_long_wavelengths": 0.048, "birefringence_at_589_nm": 0.06, "abbe_number": null, "onset_of_direct_absorption_at_1_per_μm_eV": 3.72, "onset_above_band_gap_eV": 1.65, "onset_of_direct_absorption_at_10_per_μm_eV": 4.61, "direct_absorption_at_589_nm_per_μm": 0, "efficiency_of_an_ideal_solar_cell_0.5_μm_thick_by_direct_absorption_percent": 1.4}, "ground_state": {"method": "r²SCAN+U", "program": "dft", "energy_above_hull_meV_per_atom": 0, "magnetic_order": "antiferromagnetic"}, "notes_on_the_results": {"notes": ["Every transition is moved up by 1.28 eV, which makes the least direct gap 2.08 eV, as in HSE06. That is also its band gap, to within 0.02 eV.", "The transition across r²SCAN+U's least direct gap is forbidden or nearly so: its Kane energy 2|p|²/m is under 0.01 eV. No transition at that point up to 3.0 eV higher has a mean Kane energy of 1 eV.", "Direct absorption that is under 1 per μm, but can still matter in a thick piece, begins at the least direct gap of 2.08 eV.", "The polarisations' onsets lie close together: their spread, from where one reaches 1 per μm to where all do, is 0.01 eV.", "Up to 9 eV, the mean ε₂, smoothed by 0.1 eV, has peaks of 1.8 at 5.1 eV and 5.7 at 8.4 eV.", "The mean index rises by 0.0364 from 656 to 486 nm, for an Abbe number of 30.3, which doesn't count, since the crystal absorbs at or near those wavelengths.", "Sunlight (AM1.5G) offers 13.1 mA/cm² above the band gap of 2.07 eV, of which a film 500 nm thick on a mirror, with no reflection at its front, absorbs 0.9. With only the radiative loss of a perfect absorber with that gap, a film's efficiency would be 1.4%. That is as uncertain as the absorption near the edge.", "The shift exceeds the gap that it corrects, so the strength of the absorption near the edge is uncertain. Where that absorption is strong, the index is uncertain too, even at long wavelengths. In a magnet one shift for all transitions is crude, and those within an ion's own shell, which colour many such crystals, are missing.", "The order of its spins splits polarisations that the given structure makes alike, so the spread of the onsets is unsure, and the birefringence may owe something to that order."]}, "run_times": {"this_property": ["HSE06 single point with band energies (14 atoms, 36 k-points, bands at 3 k-points, spin-polarised): 44 s on 32 vCPUs (Intel Xeon).", "r²SCAN+U single point with independent-particle optics, 2 runs (14 atoms, 200 k-points, spin-polarised): 69 s (1 k-point for the optics, 63 empty bands) and 11 min (87 empty bands, k·p interpolation between the k-points) on 16 vCPUs (Intel Xeon).", "Together these used 3.5 vCPU-hours."]}}